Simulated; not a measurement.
{"formula": "Rb2Ag2NpS4", "space_group": "C2/m", "property": "refractive index and optical absorption", "method": {"name": "r²SCAN+rVV10 by independent particles, moved to HSE06's gap, without excitons, local fields, phonons or spin–orbit coupling", "program": "dft", "known_error": "We have no test on magnets, and in our tests on 54 other crystals with direct gaps over 1.2 eV, it missed the refractive index measured below the gap by 3% on average."}, "notes": ["In a magnet one shift for all transitions is crude, and those within an ion's own shell, which colour many such crystals, are missing. With Np, spin–orbit coupling could lower the edge by anything from almost nothing to about 1.2 eV, and no value from this spectrum is corrected for that. If p, d or f levels of Np form a band edge, spin–orbit coupling mixes them, which can brighten a weak or forbidden transition, though not one that parity forbids, and can shrink the spread between polarisations. r²SCAN+rVV10 misplaces the f levels of Np, so the transitions from or to them are unreliable.", "Spin–orbit coupling, which is left out, splits a partly filled f shell, and may change the gap and this spectrum markedly.", "The onsets share the error of HSE06's gap. We have no test on such magnets, and in our tests on four magnetic dioxides of actinides HSE06 missed the measured gap by 0.3 eV on average.", "The remaining notes are on the crystal's structure and ground state.", "A partly filled 5f shell has several states in r²SCAN, and a calculation can end in one that is up to 0.1 eV per atom above the lowest, with another gap and another ranking of the magnetic orders.", "The ground state's moments on neptunium are the spins alone, without the orbital moments that spin–orbit coupling brings. The real moments on neptunium, and their order, may be quite different, or they may vanish.", "r²SCAN puts the filled 5f levels of neptunium too high and the empty ones too low, so the real gap may be much wider than r²SCAN's.", "r²SCAN+rVV10 can choose the wrong magnetic order, or give one to a crystal that really has none."], "caution": "Some of these results are doubtful; see the notes after them.", "structure": {"cell": {"a": 14.947, "b": 4.109, "c": 7.815, "beta": 109.94}, "sites": [["Rb", "4i", 0.1352, 0, 0.5671], ["Ag", "4i", 0.3195, 0, 0.0191], ["Np", "2a", 0, 0, 0], ["S", "4i", 0.1901, 0, 0.1865], ["S", "4i", 0.4892, 0, 0.2299]], "relaxed_in": "r²SCAN+rVV10", "starting_structure": "a calculated one from the Alexandria database"}, "values": {"refractive_index_at_long_wavelengths": 2.34, "electronic_permittivity": 5.5, "refractive_index_at_589_nm": 2.62, "refractive_index_at_589_nm_by_polarisation": {"nearly perpendicular to the ab plane": 2.35, "along b": 2.6, "at 10° from a": 2.89}, "birefringence_at_long_wavelengths": 0.25, "birefringence_at_589_nm": 0.547, "abbe_number": null, "onset_of_direct_absorption_at_1_per_μm_eV": 2.09, "onset_above_band_gap_eV": 0.22, "onset_of_direct_absorption_at_10_per_μm_eV": 2.69, "direct_absorption_at_589_nm_per_μm": 1.2, "efficiency_of_an_ideal_solar_cell_0.5_μm_thick_by_direct_absorption_percent": 18.4}, "ground_state": {"method": "r²SCAN+rVV10", "program": "dft", "energy_above_hull_meV_per_atom": 0, "magnetic_order": "antiferromagnetic"}, "notes_on_the_results": {"notes": ["Every transition is moved up by 0.88 eV, which makes the least direct gap 1.97 eV, as in HSE06. The band gap in HSE06 is 1.87 eV, and without phonons nothing is absorbed between the two.", "The transition across r²SCAN+rVV10's least direct gap is forbidden or nearly so: its Kane energy 2|p|²/m is under 0.01 eV. The first transition at that point whose mean Kane energy is 1 eV or more lies 1.89 eV higher.", "Some polarisation reaches 1 per μm at 2.04 eV, and at 2.34 eV all of them do, a spread of 0.30 eV. The first polarisation lies at 14° from b and the last at 4° from c, 86° apart.", "Up to 9 eV, the mean ε₂, smoothed by 0.1 eV, has 5 peaks, of which the lowest in energy and the most prominent are 1.8 at 2.8 eV, 5.1 at 4.7 eV, 5.0 at 6.2 eV and 5.6 at 8.2 eV.", "Light of 589 nm lies above the direct gap, so the index there is the real part of a complex one, which we haven't tested and which can change fast with the wavelength. The mean index rises by 0.1624 from 656 to 486 nm, for an Abbe number of 10.0, which doesn't count, since the crystal absorbs at or near those wavelengths.", "Sunlight (AM1.5G) offers 17.7 mA/cm² above the band gap of 1.87 eV, of which a film 500 nm thick on a mirror, with no reflection at its front, absorbs 12.8 by direct transitions. With only the radiative loss of a perfect absorber with that gap, a film's efficiency would be 18.4%."]}, "run_times": {"this_property": ["HSE06 single point with band energies, 2 runs (18 atoms, 3×3×3 k-mesh, bands at 8 k-points, spin-polarised): 14 to 16 min each on 32 vCPUs.", "PBEsol+U single point, 2 runs (18 atoms, 8 k-points, spin-polarised): 27 s to 6.3 min each on 4 vCPUs (Intel Xeon).", "PBEsol+U search for the lowest filling of the orbitals (18 atoms, 8 k-points, spin-polarised, light settings): 2.2 min on 4 vCPUs (AMD EPYC).", "r²SCAN+rVV10 single point with independent-particle optics, 2 runs (18 atoms, 100 k-points, spin-polarised): 5.8 min (1 k-point for the optics, 51 empty bands) and 54 min (106 empty bands, k·p interpolation between the k-points) on 16 vCPUs (Intel Xeon).", "Together these used 32 vCPU-hours."]}}